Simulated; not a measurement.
{"formula": "CaSnSiO5", "space_group": "C2/c", "property": "relaxed structure and ground state", "method": {"name": "r²SCAN", "program": "VASP 6.6.1", "in_general": "The crystal is relaxed with density functional theory in VASP, a plane-wave PAW code, using r²SCAN, a meta-GGA functional, with spin. DFT starts from a learned potential's guess (PET-MAD or PET-OMat) where that lies near the starting structure, and from the starting structure too where the guess goes far. A few collinear magnetic orders are tried wherever a moment survives, and the relaxation keeps the starting symmetry unless such an order lowers it. All this is at 0 K, for perfectly ordered crystals, without zero-point energy, spin–orbit coupling, a Hubbard U or long-range dispersion forces. VASP gives the energies, forces and stresses, and our own optimiser moves the atoms and the cell, with the stress corrected for the finite cutoff."}, "structure": {"cell": {"a": 6.698, "b": 8.901, "c": 7.173, "beta": 113.5}, "sites": [["Ca", "4e", 0, 0.337, 0.25], ["Sn", "4a", 0, 0, 0], ["Si", "4e", 0, 0.6812, 0.25], ["O", "4e", 0, 0.0878, 0.25], ["O", "8f", 0.1094, 0.2132, 0.6281], ["O", "8f", 0.175, 0.4335, 0.9124]], "relaxed_in": "r²SCAN", "starting_structure": "a measured one from the Crystallography Open Database", "before_relaxation": {"space_group": "C2/c", "cell": {"a": 6.668, "b": 8.89, "c": 7.152, "beta": 113.36}, "sites": [["Ca", "4e", 0, 0.3372, 0.25], ["Sn", "4a", 0, 0, 0], ["Si", "4e", 0, 0.6815, 0.25], ["O", "4e", 0, 0.087, 0.25], ["O", "8f", 0.112, 0.2116, 0.63], ["O", "8f", 0.176, 0.4321, 0.9147]]}}, "values": {"volume_Å3_per_atom": 12.25, "density_g_per_cm3": 4.52, "formation_energy_eV_per_atom": -2.751, "cohesive_energy_eV_per_atom": 5.75, "band_gap_eV": 4.24, "least_direct_gap_eV": 4.31, "magnetic_order": "none"}, "measured": ["Measured at an unlisted temperature: a = 6.668 Å, b = 8.890 Å, c = 7.152 Å and β = 113.36° (Rath et al., American Mineralogist 88, 293, 2003; COD 9002892). The relaxed volume is 0.8% larger. In the measured cell, the relaxed fractional coordinates put every atom within 0.03 Å of its measured place."], "notes_on_the_results": {"notes": ["Relaxed CaSnSiO₅: space group C2/c, 16 atoms in the primitive cell, 12.25 Å³ per atom, 4.52 g/cm³", "Neighbours: Ca has 9 O (5 at 2.22 to 2.45, 2 at 2.74 and 2 at 3.20 Å) and 1 Si at 3.06 Å [2 more O at 3.73 Å]. Sn has 6 O (2 at 1.96, 2 at 2.10 and 2 at 2.11 Å) [SnO₆ octahedron, angles 85 to 95°]. Si has 4 O at 1.64 Å [SiO₄ tetrahedron, angles 103 to 113°]. O1 has 2 Sn at 1.96 Å (133° apart) and 1 Ca at 2.22 Å. O2 has 1 Si at 1.64 Å, 1 Sn at 2.11 Å (Si–O–Sn 127°) and 2 Ca at 2.45 and 2.74 Å. O3 has 1 Si at 1.64 Å, 1 Sn at 2.10 Å (Si–O–Sn 139°) and 2 Ca at 2.41 and 3.20 Å. The shortest Sn–Si distance is 3.36 Å, Ca–Sn 3.43 Å, Sn–Sn 3.59 Å and Si–Si 4.00 Å.", "Formation energy: −2.751 eV per atom, from fcc Ca (space group Fm-3m), grey Sn (space group Fd-3m), Si (space group Fd-3m) and O₂ molecules.", "Magnetism: no moments survive from a start with parallel spins.", "Band gap (r²SCAN): 4.24 eV, indirect, from the zone-boundary point k = (0.5, 0.5, 0) to Γ. The least direct gap is 4.31 eV, at Γ. Here k is in the reciprocal axes of the conventional cell."]}, "run_times": {"this_calculation": ["VASP, r²SCAN single point (16 atoms, 24 k-points, spin-polarised, light settings): 4.5 min on 4 vCPUs (Intel Xeon).", "VASP, r²SCAN single point (16 atoms, 96 k-points): 2.5 min on 16 vCPUs (AMD EPYC).", "The learned potential PET-OMat, finite-difference Hessian to precondition DFT's relaxation (16 atoms): 9 s on 4 vCPUs (AMD EPYC).", "VASP, r²SCAN relaxation (16 atoms, 24 k-points, 2 steps): 90 s on 16 vCPUs (AMD EPYC).", "VASP, r²SCAN single point with band energies (16 atoms, 48 k-points, bands at 121 k-points): 7.1 min on 16 vCPUs (AMD EPYC).", "Together these used 3.3 vCPU-hours."]}}